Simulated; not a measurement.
{"formula": "Mn5S8", "space_group": "C2/m", "property": "electric field gradients and quadrupole couplings", "method": {"name": "r²SCAN", "program": "dft", "known_error": "In our tests on 74 crystals, none a known magnet or with a U, 83 quadrupole couplings lay typically 10% from the measured ones, but small ones can be far off, and in four salts with nearly degenerate d orbitals Fe's Mössbauer splittings were mostly 1.6 to 3 times too large."}, "notes": ["The gradients are for atoms at rest. Vzz is the tensor's principal value of largest size. A coupling is the size of eQVzz/h, for the isotope's tabulated quadrupole moment Q (Stone, IAEA, INDC(NDS)-0833, 2021). A site's number counts its element's sites in the structure's order.", "The gradients are those of the magnetic state, whose order, uneven filling of the orbitals or slight distortion can give a site a gradient or an asymmetry that the structure's symmetry forbids. Where it makes a site's atoms differ, the largest is given. An NQR line leaves out the hyperfine field of that order, which would split it.", "The remaining notes are on the crystal's structure and ground state.", "Without a U, r²SCAN can turn an insulating sulfide or selenide with moments into a metal, as r²SCAN did GaV₄S₈ in our tests, though most such metals had no gap in HSE06 either.", "r²SCAN can give a metal moments that are too large, or that the real one lacks, and can choose the wrong order.", "r²SCAN's large moments on Mn made several metals' volumes over 5% too large in our tests."], "caution": "Some of these results are doubtful; see the notes after them.", "structure": {"cell": {"a": 11.67, "b": 6.833, "c": 8.231, "beta": 133.47}, "sites": [["Mn", "2a", 0, 0, 0], ["Mn", "4h", 0, 0.2577, 0.5], ["Mn", "4i", 0.2613, 0, 0.008], ["S", "4i", 0.0192, 0, 0.3225], ["S", "4i", 0.4707, 0, 0.6709], ["S", "8j", 0.2155, 0.2463, 0.1658]], "relaxed_in": "r²SCAN", "starting_structure": "a guess, made by putting other elements into another crystal's structure, and relaxing or resizing it with learned potentials"}, "values": {"sites": {"Mn1": {"Vzz_1e21_V_per_m2": -0.89, "asymmetry": 0.54, "Vzz_axis": "at 44° to its shortest bond (to S)", "isotope": "55Mn", "quadrupole_coupling_size_MHz": 7.11, "highest_NQR_line_MHz": 2.03}, "Mn2": {"Vzz_1e21_V_per_m2": -0.33, "asymmetry": 0.39, "Vzz_axis": "along b", "isotope": "55Mn", "quadrupole_coupling_size_MHz": 2.63, "highest_NQR_line_MHz": 0.767}, "Mn3": {"Vzz_1e21_V_per_m2": -0.16, "asymmetry": 0.36, "Vzz_axis": "at 32° to its shortest bond (to S)", "isotope": "55Mn", "quadrupole_coupling_size_MHz": 1.27, "highest_NQR_line_MHz": 0.371}, "S1": {"Vzz_1e21_V_per_m2": 2.25, "asymmetry": 0.69, "isotope": "33S", "quadrupole_coupling_size_MHz": 3.77, "highest_NQR_line_MHz": 2.03}, "S2": {"Vzz_1e21_V_per_m2": 1.99, "asymmetry": 0.52, "isotope": "33S", "quadrupole_coupling_size_MHz": 3.33, "highest_NQR_line_MHz": 1.74}, "S3": {"Vzz_1e21_V_per_m2": 2.01, "asymmetry": 0.33, "isotope": "33S", "quadrupole_coupling_size_MHz": 3.38, "highest_NQR_line_MHz": 1.72}}}, "ground_state": {"method": "r²SCAN", "program": "dft", "energy_above_hull_meV_per_atom": 36, "magnetic_order": "ferrimagnetic", "kind_of_order_is_decided_in_this_method": false}, "notes_on_the_results": {"notes": ["At Mn2, a coarser mesh of k-points changes the gradient by 8%.", "At Mn3, a coarser mesh of k-points changes the gradient by 14%.", "By Löwdin's projections, Mn1's d orbitals hold 5.42 electrons, and dxy + dx²−y² − (dxz + dyz)/2 − dz² is −0.03, with z along the axis of Vzz; Mn2's d orbitals hold 5.37 electrons, and dxy + dx²−y² − (dxz + dyz)/2 − dz² is +0.02, with z along the axis of Vzz; Mn3's d orbitals hold 5.40 electrons, and dxy + dx²−y² − (dxz + dyz)/2 − dz² is +0.01, with z along the axis of Vzz. These counts move charge from anions to cations, so they compare only between sites with like neighbours, and to about 0.03 electron. A positive imbalance makes Vzz more positive, but uneven p orbitals, which aren't counted, often outweigh it.", "At S1, S2 and S3, a coarser mesh of k-points may change the gradient by up to a quarter, or by 0.04 × 10²¹ V/m² where it is small.", "The remaining notes are on the crystal's structure and ground state.", "The magnetic order is undecided, since the lowest states are too close to rank with confidence.", "Against the structure on which the magnetic orders were first compared, the lowest one's relaxation strains the crystal by up to 1.6% and shifts atoms by up to 0.07 Å."]}, "run_times": {"this_property": ["r²SCAN single point with electric field gradients, 2 runs (13 atoms, spin-polarised): 55 s (360 k-points) and 75 s (768 k-points) on 16 vCPUs (AMD EPYC).", "r²SCAN single point (13 atoms, 360 k-points, spin-polarised): 54 s on 16 vCPUs (AMD EPYC).", "Together these used 49 vCPU-minutes."]}}